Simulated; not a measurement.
{"formula": "BiCr2IrO8", "space_group": "Cmmm", "property": "magnetic ground state among collinear orders", "method": {"name": "r²SCAN+U (U = 1 eV on Cr)", "program": "The DFT code, and the DFT code for spin–orbit coupling, in r²SCAN's locally collinear form", "known_error": "On oxides and halides with a U in our tests, it told rightly whether a magnet has a net moment or is an antiferromagnet in 158 of 184, missed measured ordered moments by 0.3 μB on average, and gave an order to 10 of 11 that really have none. Its competing phases and elements may have used any of our builds. Put on one zero, their energies agreed within 0.13 meV per atom in nine of ten, but about one magnetic run in fifty ended in another state."}, "notes": ["The moments are spins alone, and a site's is that within a sphere whose radius is about 0.4 of its atom's shortest bond. That holds only a third to three quarters of a 4d or 5d ion's spin.", "A label such as O2 counts that element's sites, in the structure's order.", "The values with spin–orbit coupling rest on a further run, with no atom moved and the spins started along c. All the others leave it out.", "The polarisation is averaged over about 0.1 eV.", "The magnetic orders were compared without spin–orbit coupling, which is strong on Ir, and can change which is lowest."], "caution": "Some of these results are doubtful; see the notes after them.", "structure": {"cell": {"a": 6.453, "b": 6.505, "c": 6.296}, "sites": [["Bi", "2a", 0, 0, 0], ["Cr", "4l", 0, 0.5, 0.2588], ["Ir", "2d", 0, 0, 0.5], ["O", "4g", 0.321, 0, 0], ["O", "4h", 0.3024, 0, 0.5], ["O", "8n", 0, 0.1996, 0.268]], "relaxed_in": "r²SCAN+U (U = 1 eV on Cr)", "starting_structure": "a calculated one from the Alexandria database"}, "values": {"magnetic_order": "ferrimagnetic", "kind_of_order_is_decided_in_this_method": true, "net_moment_μB_per_formula_unit": 4.0, "magnetisation_T": 0.35, "site_moments_μB": {"Cr": 2.31, "Ir": -0.65, "O2": -0.15, "O3": -0.09}, "spin_polarisation_at_fermi_level_percent": 80, "whole_band_gap_of_the_insulating_spin_eV": 0.87, "with_spin_orbit": {"sizes_of_spin_moments_μB": {"Cr": 2.32, "Ir": 0.58, "O": {"from": 0.0, "to": 0.13}}, "net_spin_moment_μB_per_formula_unit": 4.27}, "without_it_on_the_same_k_points": {"sizes_of_spin_moments_μB": {"Cr": 2.32, "Ir": 0.67, "O": {"from": 0.0, "to": 0.15}}, "net_spin_moment_μB_per_formula_unit": 4.0}, "list_of_orders": [{"order": "parallel spins on Cr with Ir opposed", "energy_meV_per_magnetic_atom": 0}, {"order": "spins opposed in none of the Cr–Cr pairs at 3.04 Å, all at 3.26 Å and none at 4.58 Å", "energy_meV_per_magnetic_atom": 5.1}, {"order": "spins opposed in none of the Cr–Cr pairs at 3.04 Å, none at 3.26 Å and all at 4.58 Å (no moment on Ir)", "energy_meV_per_magnetic_atom": 40}, {"order": "spins opposed in none of the Cr–Cr pairs at 3.04 Å, all at 3.26 Å and all at 4.58 Å (no moment on Ir)", "energy_meV_per_magnetic_atom": 49}, {"order": "spins opposed in all of the Cr–Cr pairs at 3.04 Å, none at 3.26 Å and half at 4.58 Å", "energy_meV_per_magnetic_atom": 61}]}, "ground_state": {"method": "r²SCAN+U", "program": "The DFT code, and the DFT code for spin–orbit coupling, in r²SCAN's locally collinear form", "energy_above_hull_meV_per_atom": 60}, "notes_on_the_results": {"notes": ["By their coarse meshes of k-points, the list's energies can be several meV off.", "Spins are parallel out to 3.26 Å, and opposed in all of the Cr–Ir pairs at 3.57 Å and in all at 3.59 Å.", "This is the lowest state found from 14 collinear starts. The list's distances and energies, per Cr or Ir atom, are from rougher runs with fewer k-points, on the structure relaxed from parallel spins. With the two compared states relaxed and with the full k-points, the best other state whose large spins aren't parallel lies 5.1 meV per Cr or Ir atom higher. The list leaves out further states, from +66 up.", "The electrons with a U may settle in several states, and this is the lowest that a search found in this cell.", "It is a half-metal, with its gap in the minority spin. The polarisation's average reaches an edge of that gap, so the polarisation isn't a half-metal's 100% in the other spin, and the crystal may only be near one.", "The crystal comes out as a metal with its U, which suits insulators: a U favours moments, and an order of charges or orbitals that would open a gap can be missed.", "Spin–orbit coupling takes the ground state's density of states at the Fermi level from 0.11 to 0.07 per eV per atom. The states vary steeply with energy near the Fermi level, so their average can be far from the density at that level itself.", "That build's U acts on slightly different orbitals, and its runs started from the ground state's moments, but not from its filling of the orbitals. Of the runs with and without the coupling, the DFT code warned, as it usually does for a metal with a U, that a state with another order of spins, orbitals or charges may be lower and have a gap.", "With spin–orbit coupling, Ir's spin density can point many ways within each atom, and r²SCAN has no unique form for that. The run with it takes the locally collinear form, which follows the spin's direction at each point. The gap and Ir's spin can depend strongly on that choice, and on the code. The projected form, which is the DFT code's default and takes only the spin along one axis, tends to give narrower gaps, and the multicollinear form wider ones. None is known to be the most accurate.", "The integral of the spin density's size, whatever its direction, is 7.25 μB per formula unit with the coupling and 7.43 without it."]}}